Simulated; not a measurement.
{"formula": "C13H11F6N4P", "space_group": "P2_1/m", "property": "effective masses", "method": {"name": "r²SCAN+rVV10 without spin–orbit coupling or phonons, as the bare bands' conductivity masses, averaged over each edge's carriers at 300 K", "program": "The DFT code and BoltzTraP2 26.3.1"}, "notes": ["A carrier's mass is the harmonic mean over directions.", "The distance to the next band is the least at one k-point, among the states within 0.1 eV of the edge.", "A density-of-states mass gives the effective density of states at 300 K, and can lie under the conductivity mass where a band isn't parabolic.", "Values are capped at 50 mₑ. A heavier mass is only rough, and the interpolation's noise can make it far too light.", "Coordinates of k are in the reciprocal axes of the conventional cell.", "The remaining notes are on the crystal's structure and ground state.", "In a crystal of molecules, the gap in r²SCAN+rVV10 was typically 35 to 45% narrower than by G₀W₀ in our tests."], "values": {"electron_mass_mₑ": 21, "electron_masses_by_direction_mₑ": {"along b": 11, "at 4° from c": 32, "at 4° from the normal to the bc plane": "over 50"}, "electron_density_of_states_mass_mₑ": 18, "effective_density_of_conduction_states_at_300_K_per_cm3": 1.9e+21, "conduction_bottom_at": "near k = (0.33, 0, −0.53)", "distance_to_the_next_conduction_band_eV": 0.0, "hole_mass_mₑ": 3.2, "hole_masses_by_direction_mₑ": {"along b": 2.1, "along c": 2.2, "normal to the bc plane": "over 50"}, "hole_density_of_states_mass_mₑ": 5.7, "effective_density_of_valence_states_at_300_K_per_cm3": 3.4e+20, "valence_top_at": "Γ", "distance_to_the_next_valence_band_eV": 0.0}, "structure": {"cell": {"a": 6.145, "b": 16.186, "c": 6.897, "beta": 103.63}, "sites": [["C", "2e", 0.078, 0.25, 0.2594], ["C", "4f", 0.0303, 0.099, 0.2824], ["C", "4f", 0.0953, 0.0327, 0.7523], ["C", "4f", 0.1084, 0.5613, 0.2205], ["C", "4f", 0.1928, 0.7082, 0.601], ["C", "4f", 0.2428, 0.0778, 0.2633], ["C", "4f", 0.2804, 0.5049, 0.2294], ["H", "2e", 0.2084, 0.25, 0.1787], ["H", "4f", 0.1305, 0.6263, 0.1932], ["H", "4f", 0.2317, 0.0755, 0.7555], ["H", "4f", 0.2912, 0.6642, 0.5425], ["H", "4f", 0.3736, 0.1231, 0.2727], ["H", "4f", 0.4425, 0.5243, 0.2103], ["P", "2e", 0.4545, 0.25, 0.8167], ["N", "4f", 0.0232, 0.6833, 0.6882], ["N", "4f", 0.1364, 0.5467, 0.7227], ["F", "2e", 0.1847, 0.25, 0.7737], ["F", "2e", 0.7248, 0.25, 0.8599], ["F", "4f", 0.4435, 0.1794, 0.6475], ["F", "4f", 0.4658, 0.1791, 0.9839]], "relaxed_in": "r²SCAN+rVV10", "starting_structure": "a measured one from the Crystallography Open Database"}, "ground_state": {"method": "r²SCAN+rVV10", "program": "dft", "energy_above_hull_meV_per_atom": 213, "magnetic_order": "none"}, "notes_on_the_results": {"notes": ["Electrons, whose edge lies at a point near k = (0.33, 0, −0.53): 10.9 mₑ along b, 32.1 at 4° from c and 58 at 4° from the normal to the bc plane, with a harmonic mean of 21.3. Their density-of-states mass, with all bands and valleys, is 18.1 mₑ. At the edge's own wavevector, the next band lies 0.06 eV higher. Among the states within 0.1 eV of the edge, that vertical distance falls to zero.", "Holes, whose edge lies at Γ: 2.07 mₑ along b, 2.22 along c and over 180 normal to the bc plane, with a harmonic mean of 3.20. Their density-of-states mass, with all bands and valleys, is 5.71 mₑ. At the edge's own wavevector, the next band lies 0.21 eV lower. Among the states within 0.1 eV of the edge, that vertical distance falls to zero.", "The remaining notes are on the crystal's structure and ground state.", "Its volume ends 6% smaller than in the measured structure from which it began. The calculation leaves out thermal and zero-point expansion."], "on_the_method": {"known_error": "We have no test on crystals of molecules or on bands as narrow as its electrons' and holes', whose masses depend strongly on the functional, and whose real carriers often hop as small polarons."}}, "run_times": {"this_property": ["r²SCAN+rVV10 single point with band energies, 7 runs (70 atoms, 16 k-points): from 13 s (bands at 2 k-points) to 4.1 min (bands at 320 k-points) on 16 vCPUs (Intel Xeon), summing to 14 min.", "BoltzTraP2, band interpolation and Boltzmann transport (70 atoms, 7 bands, 590 irreducible k-points): 13 s on 4 vCPUs (AMD EPYC).", "Together these used 3.8 vCPU-hours."]}}